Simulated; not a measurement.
{"formula": "Sr5Ge2N6", "space_group": "C2/c", "property": "point defect", "of": {"defect": "interstitial H"}, "method": {"name": "DD-RSH-CAM supercell at one k-point, with the atoms held where r²SCAN left them after a search in PBEsol, and corrected for its size", "program": "VASP 6.6.1, with our DFT code for the band gap and the permittivities, and pydefect 0.10.1 for the correction", "known_error": "Hydrogen's levels were 0.13 eV from measured ones on average in eight semiconductors."}, "notes": ["Charges from +1 to −1 were calculated, in a supercell of 78 atoms whose images lie 10.4 Å apart. There, at one mean-value k-point, away from Γ, VASP relaxed eleven defect structures with PBEsol, and then, with r²SCAN, the best at each charge that the defect held. A relaxation stops, often at its first step in the second functional, once it is predicted to gain under 4 meV more in the first or 8 meV in the second, and that gain is counted. One that runs out of steps may have up to 50 meV left. The size correction (after Kumagai and Oba) uses a static permittivity of 17 to 37 by axis.", "Only its likeliest places were calculated, so a lower one may have been missed. Only the nearest neighbours are listed, so longer bonds may be left out.", "The remaining notes are on the crystal's structure and ground state.", "The gap in r²SCAN is typically 20 to 30% too narrow, by our tests."], "structure": {"cell": {"a": 10.381, "b": 6.556, "c": 13.561, "beta": 100.17}, "sites": [["Sr", "4e", 0, 0.1215, 0.25], ["Sr", "8f", 0.0581, 0.2344, 0.9968], ["Sr", "8f", 0.1553, 0.4122, 0.7155], ["Ge", "8f", 0.223, 0.3746, 0.4239], ["N", "8f", 0.0564, 0.4613, 0.373], ["N", "8f", 0.1484, 0.0435, 0.6483], ["N", "8f", 0.2169, 0.0744, 0.4364]], "relaxed_in": "r²SCAN", "starting_structure": "a calculated one from the Materials Project"}, "values": {"host_band_gap_eV": 3.03, "stable_charges": [1, -1], "transition_levels": [{"charges": "+1/-1", "above_valence_band_eV": 2.59, "below_conduction_band_eV": 0.44}]}, "ground_state": {"method": "r²SCAN", "program": "our DFT code", "energy_above_hull_meV_per_atom": 0, "magnetic_order": "none"}, "notes_on_the_results": {"notes": ["VASP then ran DD-RSH-CAM on three of the defect's structures and on the perfect cell, with the atoms held. Those are the states that were stable in r²SCAN or might become so, and the hybrid hasn't tested any other charge. The valence-band top is the perfect cell's highest level, moved by r²SCAN's step from its k-point to the true top, and the gap of 3.0 eV is DD-RSH-CAM's by our DFT code. DD-RSH-CAM's share of exact exchange falls from 100% at short range to 19% at long range, which is the inverse of the crystal's electronic permittivity, and is half way between at 0.4 Å.", "As the Fermi level rises through the gap, the defect's charge goes from +1 to −1. (+1/−1) lies 2.59 eV above the valence-band top and 0.44 eV below the conduction-band bottom. It takes more than one electron at once (negative U), and there the charge 0 lies 0.44 eV higher by a hydrogen-like estimate.", "Counting from the valence-band top, the study from r²SCAN's energies, in HSE06's gap of 2.5 eV, has (+1/−1) at 2.06 eV. That puts (+1/−1) 0.45 eV below HSE06's conduction-band bottom.", "At a charge of +1, it has 1 N at 1.03 Å. At a charge of −1, it has 4 Sr at 2.18 to 2.34 Å and 1 N at 2.54 Å."]}, "run_times": {"this_property": ["Our DFT code, r²SCAN DFPT permittivity and Born charges with their ground state (26 atoms, 32 k-points, further k-points of its own for the field's response): 73 s on 16 vCPUs (AMD EPYC).", "Our DFT code, RPA@r²SCAN dielectric matrix at one q-point with its ground state (26 atoms, 3 k-points, 1,895 empty bands, 150 eV screening cutoff): 81 s on 16 vCPUs (AMD EPYC).", "Our DFT code, DD-RSH-CAM single point (26 atoms, 30 k-points): 3.9 min on 16 vCPUs (AMD EPYC).", "Our DFT code, DD-RSH-CAM's screened stand-in single point with band energies (26 atoms, 30 k-points, bands at 3 k-points): 6.5 min on 16 vCPUs (AMD EPYC).", "Our DFT code, r²SCAN single point (26 atoms, 24 k-points): 23 s on 4 vCPUs (AMD EPYC).", "Our DFT code, HSE06 single point with band energies (26 atoms, 30 k-points, bands at 3 k-points): 4.0 min on 16 vCPUs (AMD EPYC).", "Our DFT code, r²SCAN single point with band energies (26 atoms, 50 k-points, bands at 4 k-points): 26 s on 16 vCPUs (Intel Xeon).", "Our DFT code, r²SCAN DFPT Γ-point phonons, permittivity and Born charges with their ground state (26 atoms, 32 k-points, further k-points of its own for the field's response): 2.4 min on 16 vCPUs (AMD EPYC).", "Our DFT code, r²SCAN DFPT Γ-point phonons with their ground state (26 atoms, 147 k-points): 4.1 min on 16 vCPUs (AMD EPYC).", "pydefect, finite-size charge corrections, 16 runs: 2 to 5 s each on 4 vCPUs (AMD EPYC), summing to 48 s.", "Its runs, timed or not, include those on the perfect crystal, and the semilocal search for the defect's structures."]}}